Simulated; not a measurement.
{"formula": "Nb3VSe8", "space_group": "R-3m", "property": "Bader charges", "method": {"name": "r²SCAN+rVV10, with Bader's analysis of the density", "program": "our DFT code", "known_error": "In our tests on over 100 crystals, our DFT code's and VASP's mean charges of an element differed by 0.01 e in the median, and by about 0.3 e at most, in perchlorates, where our DFT code's match a calculation with all the electrons."}, "notes": ["A Bader charge is not an oxidation state: in a salt it's usually smaller, and in an alloy it also counts how the atoms share the space.", "Our own script averages the atoms' charges, and gives any maximum of the density on a bond between two like atoms of a non-metal or metalloid to those atoms.", "Electrons between the atoms, as in an electride, count as an atom's unless the density has a maximum there.", "The remaining notes are on the crystal's structure and ground state.", "Without a U, r²SCAN+rVV10 can turn an insulating sulfide or selenide with moments into a metal, as r²SCAN did GaV₄S₈ in our tests, though most such metals had no gap in HSE06 either.", "r²SCAN+rVV10 can give a metal moments that are too large, or that the real one lacks, and can choose the wrong order."], "values": {"mean_charges_e": {"Nb": 1.64, "V": 1.33, "Se": -0.78}, "mean_basin_volumes_Å3": {"Nb": 13.2, "V": 10.3, "Se": 27.4}}, "structure": {"cell": {"a": 6.963, "c": 19.229}, "sites": [["Nb", "9d", 0.5, 0, 0.5], ["V", "3b", 0, 0, 0.5], ["Se", "6c", 0, 0, 0.2524], ["Se", "18h", 0.164, 0.836, 0.5837]], "relaxed_in": "r²SCAN+rVV10", "starting_structure": "a calculated one from the Alexandria database"}, "ground_state": {"method": "r²SCAN+rVV10", "program": "our DFT code", "energy_above_hull_meV_per_atom": 37, "magnetic_order": "antiferromagnetic"}, "run_times": {"this_property": ["Our DFT code, r²SCAN+rVV10 single point with Bader charges (24 atoms, 256 k-points, spin-polarised): 2.8 min on 16 vCPUs (AMD EPYC)."]}}